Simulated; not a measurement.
{"formula": "Mg2AlSbO6", "space_group": "R3", "property": "band gap", "method": {"name": "HSE06, without phonons or spin–orbit coupling, but for the values that name the coupling", "program": "dft"}, "notes": ["HSE06's band edges were sought on its k-mesh, at points where the ground state's bands lie at or near their edges, and where its own levels pointed to a narrower gap. So a place that symmetry doesn't fix is usually taken from those bands, and is only rough.", "The change that spin–orbit coupling makes to the gap is from HSE06 made self-consistent with it.", "Coordinates of k are in the reciprocal axes of the conventional cell."], "structure": {"cell": {"a": 5.072, "c": 13.479}, "sites": [["Mg", "3a", 0, 0, 0], ["Mg", "3a", 0, 0, 0.4996], ["Al", "3a", 0, 0, 0.2111], ["Sb", "3a", 0, 0, 0.7088], ["O", "9b", 0.0453, 0.6994, 0.2784], ["O", "9b", 0.0508, 0.3579, 0.7806]], "relaxed_in": "r²SCAN", "starting_structure": "a calculated one from the Alexandria database"}, "values": {"band_gap_eV": 5.19, "gap_type": "indirect", "valence_top_at": "near k = (0.17, 0.13, 0.04)", "conduction_bottom_at": "Γ", "least_direct_gap_eV": 5.31, "least_direct_gap_at": "Γ", "band_gap_with_spin_orbit_eV": 5.19, "least_direct_gap_with_spin_orbit_eV": 5.3}, "ground_state": {"method": "r²SCAN", "program": "dft", "energy_above_hull_meV_per_atom": 33, "band_gap_eV": 4.15, "band_gap_with_spin_orbit_eV": 4.16, "magnetic_order": "none"}, "notes_on_the_results": {"on_the_method": {"known_error": "In our tests on crystals other than halides to which it gave 4 to 6 eV, HSE06 missed 14 measured band gaps by 0.4 eV on average, nearly always too narrow, and 28 edges of absorption by as much, either way."}}, "run_times": {"this_property": ["HSE06 single point with band energies, 2 runs (10 atoms, bands at 1 k-point): 13 s (50 k-points) and 14 s (4×4×4 k-mesh) on 16 vCPUs (AMD EPYC).", "HSE06+SOC single point with band energies (10 atoms, 50 k-points, bands at 1 k-point): 79 s on 16 vCPUs (AMD EPYC).", "Together these used 28 vCPU-minutes."]}}